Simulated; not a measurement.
{"formula": "Tl2Cr2SnS6", "space_group": "P-31m", "property": "band gap", "method": {"name": "HSE06, without phonons or spin–orbit coupling, but for the values that name the coupling", "program": "dft", "known_error": "In our tests on 44 magnetic insulators of 3d metals, HSE06 missed the measured gap, mostly an edge of absorption, by 0.7 eV on average, and was usually too wide."}, "notes": ["Whether the gap is direct is judged in the zone of the magnetic cell, which is twice as large as the crystal's primitive cell and folds its bands.", "HSE06 can open a false gap in a magnetic chalcogenide, pnictide or intermetallic compound of V, Cr, Fe, Co or Ni that is really a metal, or make a real gap far too wide: in one of our tests three times the measured one.", "That is with the moments along c, and is only an estimate, since a magnet's band edges may be other states in the two methods.", "The remaining notes are on the crystal's structure and ground state.", "r²SCAN can choose the wrong magnetic order, or give one to a crystal that really has none."], "caution": "The crystal's structure or ground state is in some doubt; see the notes after the results.", "values": {"band_gap_eV": 1.31, "gap_type": "indirect", "least_direct_gap_eV": 1.6, "band_gap_with_spin_orbit_eV": 1.23}, "structure": {"cell": {"a": 6.252, "c": 7.656}, "sites": [["Tl", "2c", "1/3", "2/3", 0], ["Cr", "2d", "1/3", "2/3", 0.5], ["Sn", "1b", 0, 0, 0.5], ["S", "6k", 0.3481, 0, 0.3251]], "relaxed_in": "r²SCAN", "starting_structure": "a calculated one from the Open Quantum Materials Database"}, "ground_state": {"method": "r²SCAN", "program": "dft", "energy_above_hull_meV_per_atom": 1, "band_gap_eV": 0.97, "band_gap_with_spin_orbit_eV": 0.89, "magnetic_order": "antiferromagnetic"}, "notes_on_the_results": {"notes": ["The gap with spin–orbit coupling is HSE06's, less the 0.08 eV that the coupling takes from the gap in r²SCAN on this structure.", "The remaining notes are on the crystal's structure and ground state.", "The crystal's relaxation began in space group P-3 with 11 atoms in the primitive cell, and ended within 0.03 Å of the higher symmetry of space group P-31m.", "In its magnetic order, a distortion shifts atoms by up to 0.01 Å, which is averaged out in the structure that is given."]}, "run_times": {"this_property": ["HSE06 single point with band energies (22 atoms, 18 k-points, bands at 8 k-points, spin-polarised): 63 s on 32 vCPUs (Intel Xeon).", "PBEsol+U single point (22 atoms, 6 k-points, spin-polarised): 22 s on 4 vCPUs (Intel Xeon).", "HSE06 single point (22 atoms, 18 k-points, spin-polarised): 42 s on 32 vCPUs (Intel Xeon).", "Together these used 57 vCPU-minutes."]}}